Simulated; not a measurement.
{"formula": "Mg2InGa", "space_group": "P4/mmm", "property": "orbital make-up of the electronic states", "method": {"name": "r²SCAN, with Löwdin's projections of the states", "program": "our DFT code", "known_error": "In our tests on 61 crystals, our DFT code and VASP agreed within 0.05 eV on a centre and 1 point on a share nine times in ten, but another choice of orbitals often changes a share by 10 to 60% of itself, and typically moves a centre by 0.1 eV, or by 0.3 for an early metal's d and 0.7 for a metal's p."}, "notes": ["Our DFT code projects the states on free atoms' orbitals, made orthogonal by Löwdin's method, and our own script averages over energy, so counts and shares are approximate.", "A shell's centre is the mean energy of the middle 80% of its filled states, over all its element's atoms, and its marks are the means around their 10% and 90% points. Its count includes its share of the bonds, so a formally empty shell has one too.", "Energies are from the Fermi level, and states are counted down to −17 eV. A shell may have gaps between its marks, so its centre is a mean and needn't be a level. Weight in a distant band can pull a mark far out, and the centre too.", "Densities of states are of both spins, and are converged to about 5%, except beside narrow peaks and in dips. Those at the Fermi level are averaged over about 0.1 eV, so beside a steep edge they take in its tail.", "The rest of the states lies in shells that aren't named, such as most elements' outer s, or in no orbital, as between the atoms. Most metals' empty p shells aren't projected on, so their neighbours' counts and shares take in part of that weight.", "These states are calculated without spin–orbit coupling, which would split In 5p."], "caution": "The crystal's structure or ground state is in some doubt; see the notes after the results.", "values": {"filled_shells": {"In 5s": {"electrons_per_atom": 1.4, "centre_eV": -5.48, "lower_mark_eV": -8.6, "upper_mark_eV": -1.4}, "In 5p": {"electrons_per_atom": 2.7, "centre_eV": -3.09, "lower_mark_eV": -7.0, "upper_mark_eV": -0.6}, "Ga 4s": {"electrons_per_atom": 1.5, "centre_eV": -5.94, "lower_mark_eV": -8.9, "upper_mark_eV": -1.6}, "Ga 4p": {"electrons_per_atom": 2.8, "centre_eV": -2.93, "lower_mark_eV": -6.9, "upper_mark_eV": -0.6}}, "states_at_the_fermi_level_per_eV_per_atom": 0.36, "mean_states_per_eV_per_atom_in_ranges_from_the_fermi_level": {"−1.5 to 0 eV": 0.36, "−0.3 to 0 eV": 0.37, "0 to 0.3 eV": 0.33, "0 to 1.5 eV": 0.35}, "shares_at_the_fermi_level_percent": {"Ga 4p": 32, "In 5p": 29, "Ga 4s": 6, "In 5s": 6, "the rest": 26}, "states_at_the_fermi_level_per_eV_per_atom_of_its_element": {"In 5s": 0.091, "In 5p": 0.42, "Ga 4s": 0.091, "Ga 4p": 0.46}}, "structure": {"cell": {"a": 3.141, "c": 8.359}, "sites": [["Mg", "2g", 0, 0, 0.2733], ["In", "1c", 0.5, 0.5, 0], ["Ga", "1d", 0.5, 0.5, 0.5]], "relaxed_in": "r²SCAN", "starting_structure": "a calculated one from the Alexandria database"}, "ground_state": {"method": "r²SCAN", "program": "our DFT code", "energy_above_hull_meV_per_atom": 24, "magnetic_order": "none"}, "notes_on_the_results": {"notes": ["Within 1.5 eV of the Fermi level the density of states, per eV and atom and averaged over about 0.1 eV, is highest (0.41) at the upper end of that range. Within 1.5 eV of the Fermi level it is lowest (0.32) at +0.30 eV.", "The remaining notes are on the crystal's structure and ground state.", "The crystal's relaxation moved far from the starting structure."]}, "run_times": {"this_property": ["Our DFT code, r²SCAN single point with density of states (4 atoms, 605 k-points, 3,528-point k-mesh for the density of states): 19 s on 4 vCPUs (AMD EPYC)."]}}